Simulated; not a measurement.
{"formula": "Ba4SrAu3", "space_group": "Cc", "property": "Bader charges", "method": {"name": "r²SCAN, with Bader's analysis of the density", "program": "our DFT code", "known_error": "In our tests on over 100 crystals, our DFT code's and VASP's mean charges of an element differed by 0.01 e in the median, and by about 0.3 e at most, in perchlorates, where our DFT code's match a calculation with all the electrons."}, "notes": ["Sites are numbered by element in the order of the structure's list, and are given only where an element's atoms differ by 0.05 e or more.", "A Bader charge is not an oxidation state: in a salt it's usually smaller, and in an alloy it also counts how the atoms share the space.", "Our own script averages the atoms' charges, and gives any maximum of the density on a bond between two like atoms of a non-metal or metalloid to those atoms.", "Electrons between the atoms, as in an electride, count as an atom's unless the density has a maximum there.", "The values leave out spin–orbit coupling."], "values": {"mean_charges_e": {"Ba": 1.06, "Sr": 0.93, "Au": -1.72}, "charges_of_unlike_sites_e": {"Ba1": 1.09, "Ba2": 1.07, "Ba3": 1.08, "Ba4": 0.98, "Au1": -1.74, "Au2": -1.73, "Au3": -1.68}, "mean_basin_volumes_Å3": {"Ba": 39.7, "Sr": 40.6, "Au": 52.9}}, "structure": {"cell": {"a": 15.801, "b": 8.164, "c": 12.015, "beta": 112.52}, "sites": [["Ba", "4a", 0, 0.1612, 0], ["Ba", "4a", 0.0933, 0.3248, 0.7013], ["Ba", "4a", 0.1884, 0.164, 0.4066], ["Ba", "4a", 0.2905, 0.3322, 0.102], ["Sr", "4a", 0.3987, 0.1687, 0.8016], ["Au", "4a", 0.0896, 0.4994, 0.449], ["Au", "4a", 0.2057, 0.002, 0.6642], ["Au", "4a", 0.486, 0.4916, 0.7462]], "relaxed_in": "r²SCAN", "starting_structure": "a calculated one from the Alexandria database"}, "ground_state": {"method": "r²SCAN", "program": "our DFT code", "energy_above_hull_meV_per_atom": 16, "magnetic_order": "none"}, "run_times": {"this_property": ["Our DFT code, r²SCAN single point with Bader charges (16 atoms, 144 k-points): 40 s on 16 vCPUs (AMD EPYC)."]}}